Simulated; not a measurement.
{"formula": "HgRhTeO6", "space_group": "C2/c", "property": "magnetic ground state among collinear orders", "method": {"name": "r²SCAN", "program": "dft", "known_error": "On insulators without a U in our tests, it told rightly whether a magnet has a net moment or is an antiferromagnet in 124 of 135, missed measured ordered moments by 0.4 μB on average, and gave an order to 9 of 22 that really have none. Its competing phases and elements may have used any of our builds. Put on one zero, their energies agreed within 0.13 meV per atom in nine of ten, but about one magnetic run in fifty ended in another state."}, "notes": ["The moments are spins alone, and a site's is that within a sphere whose radius is about 0.4 of its atom's shortest bond. That holds only a third to three quarters of a 4d or 5d ion's spin.", "A label such as O1 counts that element's sites, in the structure's order.", "The values with spin–orbit coupling rest on a further run, with no atom moved and the spins started along c. All the others leave it out.", "The magnetic orders were compared without spin–orbit coupling, which is strong on Rh, and can change which is lowest."], "caution": "Some of these results are doubtful; see the notes after them.", "values": {"magnetic_order": "ferromagnetic", "kind_of_order_is_decided_in_this_method": true, "net_moment_μB_per_formula_unit": 1.0, "magnetisation_T": 0.1, "site_moments_μB": {"Rh": 0.47, "O1": 0.04, "O3": 0.13}, "with_spin_orbit": {"sizes_of_spin_moments_μB": {"Rh": 0.47}, "net_spin_moment_μB_per_formula_unit": 0.99}, "without_it_on_the_same_k_points": {"sizes_of_spin_moments_μB": {"Rh": 0.47}, "net_spin_moment_μB_per_formula_unit": 1.0}, "list_of_orders": [{"order": "parallel spins", "energy_meV_per_magnetic_atom": 0}, {"order": "spins opposed in none of the Rh–Rh pairs at 5.19 Å and all at 5.70 Å", "energy_meV_per_magnetic_atom": 1.9}, {"order": "spins opposed in half of the Rh–Rh pairs at 5.19 Å and half at 5.70 Å", "energy_meV_per_magnetic_atom": 7.0}, {"order": "spins opposed in half of the Rh–Rh pairs at 5.19 Å and none at 5.70 Å", "energy_meV_per_magnetic_atom": 7.7}, {"order": "spins opposed in all of the Rh–Rh pairs at 5.19 Å and all at 5.70 Å", "energy_meV_per_magnetic_atom": 13.9}]}, "structure": {"cell": {"a": 5.242, "b": 8.961, "c": 9.835, "beta": 90.13}, "sites": [["Hg", "4a", 0, 0, 0], ["Rh", "4e", 0, 0.3394, 0.25], ["Te", "4e", 0, 0.6769, 0.25], ["O", "8f", 0.1326, 0.4864, 0.6431], ["O", "8f", 0.1784, 0.1771, 0.6393], ["O", "8f", 0.1879, 0.1973, 0.1401]], "relaxed_in": "r²SCAN", "starting_structure": "a calculated one from the Alexandria database"}, "ground_state": {"method": "r²SCAN", "program": "dft", "energy_above_hull_meV_per_atom": 30}, "notes_on_the_results": {"notes": ["By their coarse meshes of k-points, the list's energies can be several meV off.", "The crystal's relaxation began in space group P-31c with 18 atoms in the primitive cell, and didn't keep that symmetry.", "This is the lowest state found from 15 collinear starts. The list's distances and energies, per Rh, are from rougher runs with fewer k-points, on one structure close to the final one. With the two compared states relaxed and with the full k-points, the best other state lies 2.0 meV per Rh higher. The list leaves out further states, from +15.5 up.", "The starting structure's symmetry leaves electrons in a partly filled degenerate level, so strains that split it were tried too, and led to this state.", "Parallel spins gain 18.2 meV per Rh on leaving the crystal's symmetry, under which the electrons share a degenerate level's orbitals equally. That comes from filling some of those orbitals rather than others, together with the distortion, and mostly from the filling if the atoms hardly move.", "Without a U, the gap in r²SCAN of a compound with moments on an open d shell can be several times too narrow."]}}